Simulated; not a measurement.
{"material": "amorphous Si₅₈Al₃₀Zr₁₂ oxide", "nominal_atomic_percent": {"Al": 10.53, "O": 64.91, "Si": 20.35, "Zr": 4.21}, "how_its_cells_were_made": "The learned potential PET-MAD-S 1.6 cooled 6 melts of about 98 atoms (starting temperature 4000 to 4400 K) at 88 to 98 K/ps, with its pressure corrected to DFT's, to 45% of their starting temperature, and then to 300 K in a few ps. VASP, in r²SCAN+rVV10 without spin, then relaxed each glass's atoms and volume at 0 K. Springs kept the hot anions from pairing. So fast a quench leaves more disorder than a real glass has, and the composition may really crystallise or unmix.", "cell": "Number 5 of 6. One cell's values scatter about the glass's.", "atoms_in_the_cell": {"Al": 10, "O": 65, "Si": 20, "Zr": 5}, "structure": {"method": "A learned potential's quench, last relaxed in r²SCAN+rVV10 by our DFT code.", "cubic_cell_side_angstrom": 11.134, "positions_angstrom": {"Al": [[5.37, 6.45, 8.15], [6.36, 5.84, 10.69], [0.79, 7.67, 1.75], [3.29, 0.44, 7.73], [0.26, 4.86, 6.09], [10.81, 6.67, 8.52], [10.37, 9.66, 5.17], [9.57, 8.28, 3.0], [8.2, 10.23, 7.14], [2.58, 3.61, 7.09]], "O": [[6.63, 7.07, 9.42], [6.76, 4.24, 2.07], [8.18, 8.29, 10.96], [7.95, 7.98, 2.42], [10.51, 0.58, 1.76], [10.34, 5.98, 6.93], [0.75, 10.18, 4.52], [0.15, 5.56, 9.77], [3.25, 9.78, 4.16], [4.86, 9.04, 5.97], [5.67, 4.65, 4.56], [4.92, 0.92, 7.43], [3.34, 3.61, 8.59], [2.31, 1.7, 6.92], [7.65, 9.51, 8.64], [7.86, 0.27, 2.02], [3.45, 5.81, 4.03], [6.23, 7.36, 4.43], [7.57, 0.67, 7.07], [7.14, 2.28, 0.33], [6.56, 2.47, 8.79], [9.31, 3.57, 1.53], [10.17, 3.93, 5.04], [9.84, 7.93, 4.78], [6.29, 6.78, 1.07], [9.85, 9.93, 6.75], [2.73, 10.13, 6.86], [0.2, 2.91, 3.21], [2.2, 2.14, 1.41], [0.83, 5.67, 4.52], [1.84, 7.69, 3.11], [3.78, 7.17, 7.91], [7.79, 5.21, 6.04], [8.6, 5.61, 3.59], [2.46, 7.7, 5.69], [4.55, 1.0, 2.21], [5.44, 4.98, 7.24], [9.13, 7.36, 8.54], [1.09, 7.61, 8.07], [0.49, 10.65, 10.72], [0.17, 0.85, 8.23], [4.88, 5.5, 9.8], [10.51, 6.83, 2.38], [11.05, 1.44, 5.62], [2.44, 1.09, 3.77], [7.66, 4.73, 10.81], [9.45, 10.08, 3.62], [1.94, 5.44, 6.87], [9.21, 1.59, 3.87], [2.54, 0.46, 9.32], [0.52, 4.72, 1.17], [5.57, 0.63, 10.48], [1.47, 7.07, 0.33], [7.57, 9.14, 5.81], [6.56, 7.31, 7.01], [3.81, 3.37, 3.06], [6.48, 2.81, 6.2], [0.68, 3.41, 7.08], [1.72, 10.44, 2.01], [4.78, 3.15, 10.74], [2.56, 4.75, 10.79], [6.05, 9.4, 1.09], [10.77, 9.06, 1.59], [0.51, 2.05, 10.42], [3.43, 3.64, 5.6]], "Si": [[1.0, 0.69, 9.65], [4.04, 4.31, 4.34], [7.12, 8.23, 1.06], [1.99, 10.66, 3.63], [2.12, 6.68, 4.29], [0.33, 10.48, 1.17], [3.31, 9.27, 5.68], [6.38, 4.4, 6.1], [6.35, 1.65, 7.36], [6.22, 8.28, 5.74], [5.98, 2.17, 10.25], [3.26, 1.91, 2.61], [7.78, 3.7, 0.93], [7.91, 8.13, 9.35], [1.18, 5.56, 11.0], [2.33, 6.96, 7.33], [10.45, 2.42, 4.49], [3.84, 4.23, 9.95], [9.19, 0.35, 2.84], [0.69, 1.75, 7.0]], "Zr": [[0.35, 2.68, 1.1], [10.35, 4.94, 3.01], [8.66, 6.96, 6.29], [6.04, 0.24, 1.21], [6.8, 5.97, 3.08]]}}, "density": {"method": "The volume that VASP's r²SCAN+rVV10 gave after the learned potential's quench.", "known_error": "It was 4% from the measured density (root mean square) in 45 oxide glasses and dense films.", "g_per_cm3": 2.8}, "thermal_conductivity": {"method": "Calculated by the harmonic theory of Allen and Feldman, in r²SCAN+rVV10 without spin, by our plane-wave PAW DFT code. That relaxed the cell's atoms again at its volume, to 0.003 eV/Å, and found its force constants by perturbation theory, at 500 eV and Γ. They were interpolated to 4×4×4 wavevectors, with the long-ranged forces of the Born charges. A mode's diffusivity sums its couplings to the others by the heat flux, and we gave that sum's delta function a Gaussian's standard deviation of 1.4 meV, which is four spacings of the lower half of the modes. The modes have Bose–Einstein statistics, and the structure is frozen at every temperature. Anharmonicity, the long free paths of sound waves, any electrons' heat and a film's interfaces are left out.", "known_error": "It usually reads low, and it failed its check on films. For about 55 bulk oxide glasses at room temperature, it gave a median 0.8 of the measured value, and 0.65 to 1.1 for eight in ten. About a quarter of those were measured as diffusivities, which we multiplied by our own heat capacities. For 19 oxide and nitride films the median was 0.8 too, but that range was 0.5 to 1.6, and it predicted the changes between one laboratory's films no better than assuming none. In–Zn and In–Ga–Zn oxides read 0.45 to 0.75, and no oxide of Hf or Zr could be checked. Other temperatures are nearly unchecked, and the cold values can be much lower still, as Si₃N₄'s was at 100 K.", "at_300_k_w_per_m_k": 0.795, "along_x_y_and_z_at_300_k_w_per_m_k": [0.771, 0.798, 0.814], "by_temperature_w_per_m_k": {"100 K": 0.391, "150 K": 0.545, "200 K": 0.654, "250 K": 0.734, "300 K": 0.795, "400 K": 0.878, "500 K": 0.93, "600 K": 0.964}}, "dielectric_response": {"method": "Perturbation theory in r²SCAN+rVV10 by our DFT code, on a shifted 2×2×2 mesh, with the ions' part from the harmonic modes at Γ. One soft mode can dominate that part in a cell.", "known_error": "These weren't themselves checked against measurements. In 356 oxide cells both constants were a median 2% above those of a method in VASP, whose static constant erred by about 25% against measured oxides. That one was 1.6 to 1.8 times too high for five of nine films with much La or Zr, and only 0.4 to 0.6 of the four highest measured constants, those of Nb₂O₅, SrTa₂O₆, LaLuO₃ and a bismuth borate.", "electronic_dielectric_constant": 2.55, "static_dielectric_constant": 6.15, "mean_born_charges_e": {"Al": 2.75, "O": -1.76, "Si": 3.26, "Zr": 4.36}}, "run_times": ["r²SCAN+rVV10 relaxation, perturbation theory with a field and Allen–Feldman sums in our DFT code (100 atoms): 441 s on 16 vCPUs (AMD EPYC)."]}